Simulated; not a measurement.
{"fragment": "CH3OH", "formula": "CH4O", "face": "ScSi(010)", "about": "Part of a network of reactions for the thermal atomic layer deposition of ScSi on itself. The slab was cut from the crystal at rev-vdW-DF2's lattice (a = 3.975, b = 9.870, c = 3.658 Å), and is 7.6 Å thick, with its lowest 50% of atoms held and Sc and Si outermost. In rev-vdW-DF2 it had the lowest surface energy of 26 endings of 9 low-index faces that aren't polar, each in its smallest cell, at chemical potentials midway between those of the film's equilibria with its two neighbouring solids. In rev-vdW-DF2's tests of this slab with Cl, CO and an adatom, a finer k-mesh than the energies' moved an energy of adsorption by up to 0.01 eV (0.6%), a wider cell (where the site was the same) by 0.007 eV (0.3%), and more held layers by 0.02 eV (1.1%), where the percentages are of those energies' mean size. Its low work function can bring the program's warning of density in the vacuum, but 7.5 Å more vacuum moved the energies of HN(CH₃)₂, CH₃ and Br by at most 0.001 eV (0.1% of their binding).", "method": "Plane-wave PAW DFT. rev-vdW-DF2 made the structures and vibrations, from starts that learned potentials proposed, and r²SCAN+rVV10, optB88-vdW and RPBE are single points on those structures. optB88-vdW is close kin to rev-vdW-DF2, so their agreement shows little, and RPBE has no dispersion, so it binds large fragments too weakly. A star marks what is adsorbed. Each fragment is alone in its cell on a clean face, where a film that grows is crowded and rough. Energies are electronic, with no zero-point energy unless they say so. The slab is Sc32Si32, with its lowest 32 atoms held, in a cell of 1.16 nm² by 25 Å, with a dipole correction. Its k-mesh is 2×2 shifted for structures and 3×3 for energies, which are extrapolated from a Gaussian smearing of 0.2 eV. Each energy had a search for lower electronic states. rev-vdW-DF2's also tested for a magnet, and the other methods have spin only where it found one. Free molecules and solids were relaxed in rev-vdW-DF2 too, in cells and meshes of their own, and each method has one cutoff for them and the slab. Atoms count as bonded within 1.22 times the sum of their covalent radii plus 0.1 Å, and hollows of different stacking aren't told apart. Wavenumbers are with the slab held still, so by the reduced mass the stretch of a bond to one of its atoms is too low, by up to about half where that atom is much the lighter.", "search": "The learned potential PET-MAD relaxed 40 starts, which were made by docking it at random sites. It then tried 16 changes to the lowest. Another learned potential relaxed 96 more starts. DFT relaxed 5 of the proposed structures.", "known_errors": ["Against 9 binding energies of H, O and small molecules on Ru, Rh and Ir, derived from measurements, the mean absolute error was 0.33 eV (29% of the mean size) in rev-vdW-DF2, 0.49 (43%) in r²SCAN+rVV10, 0.33 (29%) in optB88-vdW and 0.29 (25%) in RPBE. In rev-vdW-DF2, all of them were too strong. RPBE's error is mostly that of NH₃ and two alkanes, which it binds too weakly or not at all. In rev-vdW-DF2, 7 differences between them of over 0.2 eV (0.61 on average) were 25% off, and 100% had the right sign. So rev-vdW-DF2 missed our pass mark (0.2 eV and 25%, with differences under 50% off and 85% right in sign). Trends between faces are barely tested. No measured case had a halogen, a precursor or a large ligand, or was on Mo or a compound.", "A random 75 early fragments were searched again, about three times as hard and from another seed. In rev-vdW-DF2 that found a state over 0.1 eV lower (3% of a mean formation energy) in 6 of them, by at most 0.8 eV. The larger ones among them had had about 50 to 65 starts on PET-MAD, where later ones have 112."], "adsorption_energy_eV": {"reaction": "CH3OH(g) → CH3OH*", "rev-vdW-DF2": -0.95, "r²SCAN+rVV10": -1.02, "optB88-vdW": -1.0, "RPBE": -0.49, "range": "0.53 eV, 61% of their mean size (0.07 eV without RPBE)", "signs": "agree"}, "formation_energy_eV": {"reaction": "CH4(g) + H2O(g) → CH3OH* + H2(g)", "rev-vdW-DF2": 0.22, "r²SCAN+rVV10": 0.26, "optB88-vdW": 0.15, "RPBE": 0.8, "range": "0.65 eV, 182% of their mean size (0.11 eV without RPBE)", "signs": "agree"}, "desorption": {"about": "Whole, by detailed balance with an ideal gas, assuming that every collision sticks with no barrier, on 15 sites a nm². It may react sooner. The adsorbate's atoms vibrate harmonically on a rigid slab, with imaginary modes and those under 50 cm⁻¹ raised to that, which understates the entropy of what is loosely bound.", "°C": [200, 300, 400], "rev-vdW-DF2_zero_point_change_on_adsorbing_eV": 0.04, "free_energy_of_adsorption_at_10_Pa_eV": {"rev-vdW-DF2": [0.21, 0.43, 0.66], "r²SCAN+rVV10": [0.14, 0.37, 0.6], "optB88-vdW": [0.16, 0.39, 0.62], "RPBE": [0.67, 0.9, 1.13]}, "log10_rate_constant_per_s": {"rev-vdW-DF2": [6.3, 7.9, 9.0], "r²SCAN+rVV10": [5.7, 7.4, 8.5], "optB88-vdW": [5.9, 7.6, 8.7], "RPBE": [11.3, 12.0, 12.5], "range": [5.6, 4.6, 4.0], "range_without_RPBE": [0.6, 0.5, 0.5]}}, "in_rev-vdW-DF2": {"bonded": "O to 1 Sc", "bonds_to_the_slab_Å": {"O5–Sc(s)": [2.25]}, "own_bonds_Å": {"C1–H2": 1.1, "C1–H3": 1.1, "C1–H4": 1.1, "C1–O5": 1.44, "O5–H6": 0.99}, "bader_charge_e": -0.1, "bader_charges_e": {"C1": 0.45, "H2": 0.03, "H3": 0.02, "H4": 0.02, "O5": -1.14, "H6": 0.53}, "work_function_eV": {"clean": 2.93, "with_it": 2.58}, "d_band_centre_of_the_bonded_atoms_when_clean_eV": 1.38, "largest_move_of_a_slab_atom_Å": 0.07, "wavenumbers_cm-1": "51 61 116 133 151 247 474 976 1049 1134 1294 1416 1440 1449 2927 3001 3039 3361", "structure_Å": "C1 0.00 0.00 3.26; H2 1.06 -0.27 3.29; H3 -0.46 -0.21 4.24; H4 -0.10 1.07 3.00; O5 -0.61 -0.83 2.25; H6 -1.56 -0.59 2.13; Sc(s) -0.07 -0.89 0.06"}, "run_times": ["a search for a fragment's poses with the learned potential PET-MAD (70 atoms): 173 s on 16 vCPUs (AMD EPYC).", "relaxations with a learned potential, and not DFT (70 atoms): 17 s on one shared H100.", "rev-vdW-DF2 relaxation of a slab, 6 runs (64 to 70 atoms): 66 to 914 s each on 16 vCPUs (AMD EPYC, Intel Xeon).", "rev-vdW-DF2 single point on a slab, with a search for lower electronic states, 3 runs (64 to 70 atoms): 26 to 242 s each on 16 vCPUs (AMD EPYC, Intel Xeon).", "r²SCAN+rVV10 single point on a slab, with a search for lower electronic states, 2 runs (64 to 70 atoms): 97 to 99 s each on 16 vCPUs (AMD EPYC).", "optB88-vdW single point on a slab, with a search for lower electronic states, 2 runs (64 to 70 atoms): 34 to 57 s each on 16 vCPUs (AMD EPYC).", "RPBE single point on a slab, with a search for lower electronic states, 2 runs (64 to 70 atoms): 48 to 49 s each on 16 vCPUs (Intel Xeon).", "rev-vdW-DF2 force constants of an adsorbate by finite differences in the DFT code (70 atoms): 624 s on 16 vCPUs (AMD EPYC)."]}